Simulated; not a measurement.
{"material": "amorphous Zr₈₃Hf₁₀Al₇ oxide", "family": "amorphous high-κ oxides", "design": {"base": "Zr", "second": "Hf", "second_percent": 10, "third": "Al", "third_percent": 7, "fourth": null, "fourth_percent": 0, "nitrogen": 0}, "nominal_atomic_percent": {"Al": 2.36, "Hf": 3.37, "O": 66.27, "Zr": 27.99}, "method": "One cell of this glass, which learned potentials quenched from the melt and DFT then relaxed. One cell's values scatter about the glass's. Springs kept the hot anions from pairing. So fast a quench leaves more disorder than a real glass has, and the composition may really crystallise or unmix. VASP then calculated the cells in r²SCAN+rVV10 at one k-point, without spin. A learned potential proposes how the ions follow a strain or a field, and directions in which it slides are pinned. That can leave one cell's modulus a fifth too high. The moduli are Voigt's averages, an upper bound. Neighbours are counted within 1.32 times the cation's usual distance to its three nearest anions, and their means are over the cations. The mean bond length averages each kind of bond's median. The formation energy is from the elements' crystals and molecules, with no correction. The electrons' responses are plain r²SCAN's. The spectrum is of independent electrons on a finer mesh, with the empty bands raised by HSE06's shift. Tauc's line is fitted where α is 30,000 to 200,000 per cm, and no gap is given where it ends well below the cells' lowest transitions. The index is at 633 nm, from ε∞ in a finite field, with that spectrum's dispersion.", "check_against_measurements": {"summary": "Against measurements on dense films and bulk glasses of oxides and oxynitrides, this method's mean error, and its root-mean-square error in a change, were: density 1% low and 5% (45 cases); Young's modulus 18% low and 21% (29 cases); index 1% high and 3% (34 cases); dielectric constant κ 3% low and 37% (76 cases); Tauc gap 13% low and 23% (31 cases, and 1 with no value). Over amorphous materials of all sorts, they were 1% high and 2% for 50 bond lengths, and 1% high and 13% for 53 coordination numbers. No formation energy or thermal conductivity was compared.", "properties": {"density": {"bar": "met", "least_change_taken_as_resolved": "12%"}, "Young's modulus": {"bar": "missed, with an error in a change of 21% (23% among films), against a bar of 11% and 64% for predicting no change", "least_change_taken_as_resolved": "26%"}, "refractive index": {"bar": "missed, with an error in a change of 4.1% among films, against a bar of 3.5% and 19% for predicting no change", "least_change_taken_as_resolved": "7%"}, "dielectric constant κ": {"bar": "missed, with an error in a change of 37% (45% among films), against a bar of 15% and 90% for predicting no change", "least_change_taken_as_resolved": "57%"}, "Tauc gap": {"bar": "missed, with an error in a change of 23%, against a bar of 9% and 39% for predicting no change", "least_change_taken_as_resolved": "26%"}, "mean bond length": {"bar": "missed, with an error in a change of 2.7% among films, against a bar of 2% and 22% for predicting no change", "least_change_taken_as_resolved": "4%"}, "mean coordination number": {"bar": "missed, with an error in a change of 13% (15% among films), against a bar of 10% and 69% for predicting no change", "least_change_taken_as_resolved": "17%"}}}, "known_limit": "In the comparison with measurements, five of nine films with much La or Zr had a calculated κ of 1.6 to 1.8 times the measured one, though two of LaLuO₃ had a third too little. So a rise in κ that comes from adding either may not be real.", "atoms_in_the_cell": {"Al": 2, "Hf": 3, "O": 65, "Zr": 28}, "density_g_per_cm3": 5.595, "youngs_modulus_gpa": 130.233, "mean_coordination": 6.242, "mean_bond_length_angstrom": 2.11, "formation_energy_ev_per_atom": -3.635, "bulk_modulus_gpa": 134.884, "shear_modulus_gpa": 48.628, "failures": [], "structure_from_the_learned_potential": {"cubic_cell_side_angstrom": 10.744, "positions_angstrom": {"Al": [[7.873, 4.804, 3.895], [5.754, 5.658, 1.799]], "Hf": [[4.998, 4.499, 9.506], [3.497, 9.128, 8.55], [5.567, 9.743, 5.287]], "O": [[7.172, 4.754, 2.198], [9.413, 8.078, 5.267], [10.13, 1.637, 5.208], [1.245, 9.9, 4.708], [10.104, 9.783, 10.092], [1.483, 4.954, 2.43], [6.285, 10.367, 0.613], [7.536, 8.937, 9.015], [9.374, 1.127, 8.951], [9.136, 10.438, 3.61], [3.129, 5.448, 9.318], [9.382, 6.429, 0.033], [3.936, 2.782, 10.002], [1.114, 9.406, 1.937], [1.812, 7.255, 4.66], [4.17, 2.03, 5.544], [10.01, 7.361, 2.465], [0.199, 2.765, 3.108], [3.385, 7.41, 7.576], [6.278, 3.932, 8.003], [10.025, 9.442, 7.314], [3.748, 3.782, 7.662], [1.714, 1.504, 7.374], [9.425, 3.766, 1.077], [6.705, 0.935, 9.27], [3.867, 10.441, 4.254], [6.587, 4.601, 5.149], [1.239, 3.509, 0.111], [1.741, 9.313, 9.729], [6.549, 3.167, 10.477], [8.621, 6.763, 8.094], [3.534, 3.544, 3.206], [4.935, 5.85, 3.302], [6.36, 8.003, 6.305], [3.357, 1.453, 1.482], [4.148, 8.106, 10.3], [6.52, 9.046, 3.341], [0.722, 1.137, 1.458], [1.849, 9.635, 7.187], [9.431, 4.364, 6.373], [1.666, 4.606, 5.331], [1.084, 4.298, 8.103], [4.482, 5.151, 0.718], [3.852, 0.066, 9.887], [1.234, 1.243, 9.817], [8.036, 2.847, 3.693], [8.682, 1.311, 0.798], [4.381, 8.096, 4.59], [8.469, 8.864, 1.015], [6.25, 6.029, 9.488], [6.391, 7.153, 1.119], [4.146, 5.36, 5.724], [5.789, 1.937, 1.938], [2.144, 1.423, 3.979], [4.336, 10.222, 6.89], [7.515, 10.202, 6.027], [7.537, 6.64, 3.989], [9.654, 5.0, 3.665], [9.278, 3.675, 9.183], [1.036, 6.727, 0.412], [0.667, 6.66, 7.221], [3.066, 7.116, 2.304], [6.134, 0.811, 4.303], [3.689, 9.644, 1.816], [7.212, 2.179, 6.539]], "Zr": [[10.373, 5.437, 1.699], [5.344, 3.483, 6.281], [10.561, 8.33, 0.688], [8.144, 10.457, 10.297], [2.697, 8.769, 3.49], [4.365, 1.608, 3.452], [0.221, 0.668, 3.491], [3.051, 6.622, 0.263], [0.563, 8.263, 5.992], [5.522, 8.898, 1.574], [7.598, 2.841, 1.672], [2.233, 2.885, 8.896], [8.506, 8.39, 3.377], [5.208, 1.392, 10.731], [7.663, 7.158, 10.08], [8.05, 1.157, 4.973], [0.472, 10.569, 8.482], [5.734, 6.563, 5.026], [2.671, 0.494, 5.895], [7.675, 2.516, 8.506], [2.931, 5.51, 3.8], [9.968, 5.235, 7.998], [10.677, 3.708, 4.907], [2.58, 5.625, 7.21], [1.911, 2.927, 2.024], [8.197, 8.532, 7.061], [2.263, 10.653, 0.589], [10.255, 2.31, 10.598]]}}, "structure_relaxed_by_dft": {"cubic_cell_side_angstrom": 10.748, "positions_angstrom": {"Al": [[7.876, 4.801, 3.903], [5.764, 5.662, 1.799]], "Hf": [[5.001, 4.507, 9.507], [3.494, 9.135, 8.558], [5.57, 9.742, 5.29]], "O": [[7.18, 4.757, 2.204], [9.411, 8.076, 5.272], [10.132, 1.637, 5.208], [1.242, 9.905, 4.713], [10.093, 9.755, 10.073], [1.506, 4.965, 2.411], [6.28, 10.351, 0.598], [7.526, 8.947, 9.012], [9.386, 1.129, 8.969], [9.132, 10.439, 3.614], [3.119, 5.431, 9.332], [9.375, 6.429, 0.059], [3.959, 2.769, 9.969], [1.109, 9.418, 1.94], [1.82, 7.264, 4.664], [4.156, 2.02, 5.541], [10.01, 7.368, 2.475], [0.2, 2.774, 3.119], [3.396, 7.405, 7.605], [6.261, 3.906, 8.006], [10.026, 9.458, 7.3], [3.739, 3.794, 7.648], [1.72, 1.511, 7.376], [9.439, 3.761, 1.08], [6.715, 0.94, 9.269], [3.869, 10.439, 4.279], [6.592, 4.602, 5.157], [1.26, 3.501, 0.109], [1.742, 9.322, 9.738], [6.563, 3.175, 10.49], [8.641, 6.784, 8.116], [3.553, 3.538, 3.208], [4.944, 5.86, 3.296], [6.364, 8.008, 6.305], [3.362, 1.477, 1.45], [4.126, 8.112, 10.341], [6.503, 9.045, 3.344], [0.719, 1.144, 1.46], [1.854, 9.634, 7.2], [9.423, 4.37, 6.381], [1.661, 4.619, 5.322], [1.081, 4.302, 8.1], [4.5, 5.148, 0.716], [3.861, 0.057, 9.88], [1.238, 1.235, 9.824], [8.041, 2.854, 3.692], [8.692, 1.303, 0.808], [4.379, 8.093, 4.599], [8.47, 8.869, 1.017], [6.242, 6.05, 9.46], [6.409, 7.148, 1.118], [4.15, 5.362, 5.719], [5.806, 1.908, 1.932], [2.15, 1.409, 3.94], [4.333, 10.219, 6.897], [7.515, 10.205, 6.025], [7.543, 6.638, 3.997], [9.654, 4.994, 3.667], [9.285, 3.684, 9.184], [1.024, 6.728, 0.43], [0.672, 6.677, 7.235], [3.083, 7.138, 2.298], [6.129, 0.813, 4.307], [3.699, 9.692, 1.843], [7.228, 2.176, 6.539]], "Zr": [[10.373, 5.449, 1.701], [5.329, 3.483, 6.276], [10.564, 8.338, 0.697], [8.141, 10.461, 10.307], [2.702, 8.78, 3.499], [4.359, 1.587, 3.433], [0.22, 0.667, 3.491], [3.039, 6.602, 0.271], [0.559, 8.277, 5.993], [5.507, 8.887, 1.566], [7.603, 2.847, 1.664], [2.236, 2.892, 8.902], [8.501, 8.399, 3.383], [5.217, 1.39, 10.73], [7.664, 7.166, 10.073], [8.046, 1.158, 4.968], [0.461, 10.574, 8.491], [5.74, 6.566, 5.028], [2.676, 0.495, 5.904], [7.687, 2.522, 8.501], [2.937, 5.513, 3.797], [9.98, 5.244, 8.006], [10.672, 3.712, 4.917], [2.578, 5.628, 7.208], [1.913, 2.928, 2.037], [8.197, 8.542, 7.061], [2.267, 10.661, 0.586], [10.263, 2.311, 10.606]]}}, "run_times": ["melt and quench on the learned potential PET-MAD-S 1.6 (with VASP's single points, to correct its pressure), 6 runs (98 to 101 atoms): 5,197 to 9,145 s each on 4 vCPUs (AMD EPYC).", "r²SCAN+rVV10 relaxation in VASP, 6 runs (98 to 101 atoms): 273 to 505 s each on 16 vCPUs (AMD EPYC, Intel Xeon).", "r²SCAN response to a field in VASP, 4 runs (98 to 101 atoms): 923 to 2,390 s each on 16 vCPUs (AMD EPYC, Intel Xeon).", "r²SCAN+rVV10 force constants in VASP, 4 runs (98 to 101 atoms): 450 to 669 s each on 16 vCPUs (AMD EPYC).", "r²SCAN+rVV10 elastic constants in VASP, 6 runs (98 to 101 atoms): 580 to 1,474 s each on 16 vCPUs (AMD EPYC, Intel Xeon).", "HSE06 levels in VASP, 4 runs (98 to 101 atoms): 183 to 241 s each on 16 vCPUs (AMD EPYC, Intel Xeon).", "r²SCAN optical spectrum in VASP, 4 runs (98 to 101 atoms): 668 to 1,100 s each on 16 vCPUs (AMD EPYC)."]}